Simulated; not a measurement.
{"formula": "Ba2AgAu6Ga", "space_group": "R-3m", "property": "optical response and colour of a metal", "method": {"name": "r²SCAN", "program": "dft", "known_error": "In our tests on 21 metals, its reflectance near 633 nm missed the measured one by 4 percentage points in the median, but by 19 to 28 in copper, TiN and AuAl₂, and in an earlier test by 38 in VN."}, "notes": ["The spectrum is that of independent particles, without local fields or spin–orbit coupling. The free electrons' damping isn't calculated, but taken as 0.1 eV. The transitions between bands are smeared by 0.1 eV, and their lifetimes, which would smooth peaks and dips, are left out.", "A reflectance is a flat surface's at normal incidence, and the colour is that of its mirror reflection in daylight. They and ε are means over polarisations. The film is free-standing and has that mean ε, and the sunlight is AM1.5G. The sphere is far smaller than the wavelength, and a value for a range is a mean over photon energy. The dip is the lowest clear local minimum from 390 to 750 nm, and its place is only rough.", "r²SCAN puts the filled d bands of Au too high, so any transitions from them begin too low, in a true metal by some tenths of an eV.", "The lowest plasmon is taken as the first energy at which ε₁ rises through zero with an ε₂ under 2, or under 5 if that zero is sharp."], "structure": {"cell": {"a": 6.843, "c": 18.753}, "sites": [["Ba", "6c", 0, 0, 0.2791], ["Ag", "3a", 0, 0, 0], ["Au", "18h", 0.1391, 0.8609, 0.1145], ["Ga", "3b", 0, 0, 0.5]], "relaxed_in": "r²SCAN", "starting_structure": "a calculated one from the Alexandria database"}, "values": {"unscreened_plasma_energy_of_free_electrons_eV": 4.02, "least_unscreened_plasma_energy_over_polarisations_eV": 2.81, "polarisation_of_plasmon_and_onset": "across c", "lowest_plasmon_eV": null, "interband_onset_eV": null, "reflectance_percent": {"450 nm": 52, "550 nm": 59, "633 nm": 53, "650 nm": 53}, "permittivity_at_633_nm": {"ε1": -2.3, "ε2": 16}, "dip_in_reflectance": {"wavelength_nm": 650, "reflectance_percent": 53}, "interband_ε2": {"0.5 eV": 23, "0.75 eV": 31, "1 eV": 35, "1.25 eV": 23, "1.5 eV": 17, "2 eV": 17, "3 eV": 5.9, "5 eV": 4.6}, "plasmonic_quality_−ε1/ε2_at_633_nm": 0.14, "colour_CIELAB": {"L*": 81, "a*": -6, "b*": 5, "C*": 8}, "sunlight_absorbed_by_an_opaque_piece_percent": 41, "daylight_through_a_10_nm_film_percent": 29, "width_of_hyperbolic_range_eV": 0.0, "absorption_of_a_small_sphere_in_water_um2_per_um3": {"400 to 700 nm": 27, "700 to 1350 nm": 6.2}, "mean_interband_ε2_from_800_to_2500_nm": 27}, "ground_state": {"method": "r²SCAN", "program": "dft", "energy_above_hull_meV_per_atom": 74, "magnetic_order": "none"}, "notes_on_the_results": {"notes": ["The free electrons' plasma energy is 4.02 eV (4.5 across c and 2.8 along c). The plasmon is given for light polarised across c, where the crystal conducts best. That polarisation's ε₁ first rises through zero at 6.77 eV, but with an ε₂ of 2.5 that is too damped to count as a plasmon. With such a loss a zero counts only if its width is under a fifth of its energy, and this one's width is 4.10 eV. That polarisation has no plasmon up to 20 eV.", "Up to 8 eV, the mean ε₂ of the transitions between bands has a local peak of 38 at 0.9 eV. For light polarised across c, the ε₂ of the transitions between bands is already over 1 at 0.3 eV, the lowest energy that is looked at, so no onset is given.", "The absorption of a small sphere of it in water has no strong, clear peak between 0.5 and 5 eV, but rises to 88 μm² per μm³ by 5 eV. The sphere's plasmon needs ε₁ near −3.5 and a small ε₂.", "From 3.98 eV to 5.31 eV, ε₁ is negative for one polarisation and positive for another, and that is the widest of several such stretches. But to count as hyperbolic it has to be larger in size than ε₂ in both, and no such range is 0.05 eV wide. Within that stretch it comes nearest at 4.20 eV, where ε is −0.64 + 5.7i across c and 0.80 + 5.1i along c.", "The remaining notes are on the crystal's structure and ground state.", "The crystal's relaxation began in space group C2/m with 10 atoms in the primitive cell, and ended within 0.03 Å of the higher symmetry of space group R-3m."]}, "run_times": {"this_property": ["r²SCAN single point with independent-particle optics (10 atoms, 288 k-points, 166 bands, k·p interpolation between the k-points): 50 s on 16 vCPUs (AMD EPYC)."]}}